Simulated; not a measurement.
{"formula": "Pd3Sb2Se2", "space_group": "C2/m", "property": "Mössbauer parameters", "of": {"nucleus": "121Sb"}, "method": {"name": "r²SCAN", "program": "dft", "known_error": "In our tests its isomer shifts missed 16 measured ones by 0.5 mm/s on average, and its quadrupole couplings missed 83 measured ones of various elements, three of them Sb's, by 10% in the median."}, "notes": ["The parameters are for atoms at rest. Velocities are for the γ ray of 37.13 keV. The coupling is eQVzz, for the ground level's tabulated quadrupole moment Q of −543 mb (Stone, IAEA, INDC(NDS)-0833, 2021). A site's number counts its element's sites in the structure's order.", "The isomer shift is against InSb, from the density at the nucleus by a straight line that is fitted to the measured shifts of 16 sites. In our tests that line put InSb itself at +0.47 mm/s, and not at zero. How well it ranks similar crystals hasn't been tested.", "Spin–orbit coupling is left out, which can move the gradients at and beside Sb. In our tests it moved some heavy elements' by next to nothing, and Bi's in Bi₂Se₃ by over half."], "caution": "Some of these results are doubtful; see the notes after them.", "structure": {"cell": {"a": 11.72, "b": 8.373, "c": 8.308, "beta": 133.28}, "sites": [["Pd", "4e", 0.25, 0.25, 0], ["Pd", "4g", 0, 0.2005, 0], ["Pd", "4i", 0.464, 0, 0.6746], ["Sb", "4i", 0.2517, 0, 0.23], ["Sb", "4i", 0.3179, 0, 0.8407], ["Se", "8j", 0.0324, 0.2044, 0.3274]], "relaxed_in": "r²SCAN", "starting_structure": "a guess, made by putting other elements into another crystal's structure, and relaxing or resizing it with learned potentials"}, "values": {"sites": {"Sb1": {"isomer_shift_mm_per_s": -2.35, "quadrupole_coupling_mm_per_s": 4.24, "Vzz_1e21_V_per_m2": -9.66, "asymmetry": 0.57, "Vzz_axis": "at 17° to its shortest bond (to Pd)"}, "Sb2": {"isomer_shift_mm_per_s": -3.73, "quadrupole_coupling_mm_per_s": -2.32, "Vzz_1e21_V_per_m2": 5.28, "asymmetry": 0.38, "Vzz_axis": "towards a neighbouring Sb"}}, "mean_isomer_shift_mm_per_s": -3.04}, "ground_state": {"method": "r²SCAN", "program": "dft", "energy_above_hull_meV_per_atom": 80, "magnetic_order": "none"}, "notes_on_the_results": {"notes": ["At Sb2, a coarser mesh of k-points changes the quadrupole coupling by 0.17 mm/s.", "By Löwdin's projections, Sb1's valence shell holds 1.76 s and 3.08 p electrons, of which the p orbital along the axis of Vzz holds 1.07 electrons, and the two across it 1.00 each on average; Sb2's valence shell holds 1.83 s and 3.06 p electrons, of which the p orbital along the axis of Vzz holds 0.97 electrons, and the two across it 1.05 each on average. These counts move charge from anions to cations, so they compare only between sites with like neighbours, and to about 0.03 electron. In our tests an imbalance of under 0.2 electron followed the gradient poorly. In a few test crystals an s electron was worth about −19 mm/s of shift, and a p electron +1."]}, "run_times": {"this_property": ["r²SCAN single point with electric field gradients, 2 runs (14 atoms): 10 s (288 k-points) and 38 s (9×9×9 k-mesh) on 16 vCPUs.", "r²SCAN single point (14 atoms, 288 k-points): 25 s on 16 vCPUs (Intel Xeon).", "Together these used 19 vCPU-minutes."]}}